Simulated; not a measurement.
{"formula": "K2LiFeH6", "space_group": "P-3m1", "property": "electric field gradients and quadrupole couplings", "method": {"name": "r²SCAN", "program": "dft", "known_error": "In our tests on 74 crystals, none a known magnet or with a U, 83 quadrupole couplings lay typically 10% from the measured ones, but small ones can be far off, and in four salts with nearly degenerate d orbitals Fe's Mössbauer splittings were mostly 1.6 to 3 times too large."}, "notes": ["The gradients are for atoms at rest. Vzz is the tensor's principal value of largest size. A coupling is the size of eQVzz/h, for the isotope's tabulated quadrupole moment Q (Stone, IAEA, INDC(NDS)-0833, 2021).", "The gradients are those of the magnetic state, whose order, uneven filling of the orbitals or slight distortion can give a site a gradient or an asymmetry that the structure's symmetry forbids. Where it makes a site's atoms differ, the largest is given. An NQR line leaves out the hyperfine field of that order, which would split it.", "Our tests had no ²H.", "The remaining notes are on the crystal's structure and ground state.", "r²SCAN can choose the wrong magnetic order, or give one to a crystal that really has none."], "caution": "The crystal's structure or ground state is in some doubt; see the notes after the results.", "structure": {"cell": {"a": 5.619, "c": 4.785}, "sites": [["K", "2d", "1/3", "2/3", 0.276], ["Li", "1a", 0, 0, 0], ["Fe", "1b", 0, 0, 0.5], ["H", "6i", 0.1326, 0.8674, 0.7009]], "relaxed_in": "r²SCAN", "starting_structure": "a calculated one, made by putting other elements into a structure from the Materials Project or the Crystallography Open Database and relaxing it with the learned potential PET-OMat"}, "values": {"sites": {"K": {"Vzz_1e21_V_per_m2": 2.26, "asymmetry": 0.18, "isotope": "39K", "quadrupole_coupling_size_MHz": 3.3, "highest_NQR_line_MHz": 1.66}, "Li": {"Vzz_1e21_V_per_m2": -0.32, "asymmetry": 0.05, "Vzz_axis": "at 40° to the line to its nearest atom, an H", "isotope": "7Li", "quadrupole_coupling_size_MHz": 0.308, "highest_NQR_line_MHz": 0.154}, "Fe": {"Vzz_1e21_V_per_m2": -12.5, "asymmetry": 0.26}, "H": {"Vzz_1e21_V_per_m2": 0.82, "asymmetry": 0.26, "isotope": "2H", "quadrupole_coupling_size_MHz": 0.057, "highest_NQR_line_MHz": 0.046}}}, "ground_state": {"method": "r²SCAN", "program": "dft", "energy_above_hull_meV_per_atom": 0, "magnetic_order": "antiferromagnetic"}, "notes_on_the_results": {"notes": ["The remaining notes are on the crystal's structure and ground state.", "In its magnetic order, a distortion strains the crystal by up to 0.5% and shifts atoms by up to 0.03 Å, which is averaged out in the structure that is given.", "Without a U, the gap in r²SCAN of a compound with moments on an open d shell can be several times too narrow."]}, "run_times": {"this_property": ["r²SCAN single point with electric field gradients (20 atoms, 160 k-points, spin-polarised): 24 s on 16 vCPUs (Intel Xeon)."]}}